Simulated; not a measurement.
{"formula": "CdSO4", "space_group": "Cmcm", "property": "Seebeck coefficient against doping and temperature", "of": {"carriers": "holes"}, "method": {"name": "Boltzmann equation at a constant relaxation time, on HSE06's bands with spin–orbit coupling, as our own script fitted them to its levels and r²SCAN's", "program": "The DFT code and BoltzTraP2 26.3.1", "known_error": "In our only tests with gaps over 1 eV in r²SCAN, on three oxides and TiCoSb, whose gaps reach 2.2 eV, it fell short of all 14 measured coefficients, typically by a third."}, "notes": ["BoltzTraP2 interpolated the bands from 153 k-points that symmetry leaves distinct, and misses further points near the edges by about 1 meV.", "Each mass is that of one parabolic band with as many holes and the same conductivity or Seebeck coefficient.", "The values without an axis are for grains of all orientations side by side.", "While one sign of carrier conducts, the coefficient depends on how the relaxation time changes with energy, and not on its length. The second set of values has scattering in proportion to the density of states, which in doped crystals missed measurements by more, nearly always falling short, and sometimes had the wrong sign.", "Doping only moves the Fermi level in the static crystal's bands, which is crude at 10²¹ per cm³. Phonon drag and polarons are left out, and whether the crystal can be so doped or so heated isn't calculated.", "The remaining notes are on the crystal's structure and ground state.", "The gap in r²SCAN is typically 20 to 30% too narrow, by our tests."], "caution": "Some of these results are doubtful; see the notes after them.", "structure": {"cell": {"a": 5.346, "b": 8.223, "c": 7.178}, "sites": [["Cd", "4a", 0, 0, 0], ["S", "4c", 0, 0.36, 0.25], ["O", "8f", 0, 0.2644, 0.0783], ["O", "8g", 0.2274, 0.4673, 0.25]], "relaxed_in": "r²SCAN", "starting_structure": "a calculated one from the Materials Project"}, "values": {"net_doping_per_cm3": [1e+18, 1e+19, 1e+20, 1e+21], "seebeck_coefficient_microvolt_per_K": {"300 K": [584, 388, 209, 100], "600 K": [721, 523, 331, 164], "900 K": [785, 587, 391, 204]}, "seebeck_coefficient_with_scattering_by_density_of_states_microvolt_per_K": {"300 K": [498, 302, 125, 32], "600 K": [615, 418, 227, 82], "900 K": [690, 491, 296, 125]}, "seebeck_coefficient_by_axis_microvolt_per_K": {"a": {"300 K": [551, 355, 173, 73], "600 K": [682, 484, 294, 148], "900 K": [773, 575, 380, 210]}, "b": {"300 K": [614, 418, 239, 113], "600 K": [748, 550, 355, 175], "900 K": [798, 600, 402, 209]}, "c": {"300 K": [595, 398, 217, 99], "600 K": [724, 526, 332, 162], "900 K": [780, 582, 385, 196]}}, "conductivity_over_relaxation_time_1e18_per_ohm_m_s": {"300 K": [0.015, 0.15, 1.4, 12], "600 K": [0.013, 0.12, 1.2, 11], "900 K": [0.011, 0.11, 1.0, 9.7]}, "conductivity_over_relaxation_time_by_axis_1e18_per_ohm_m_s": {"a": {"300 K": [0.016, 0.16, 1.4, 7.4], "600 K": [0.0098, 0.097, 0.92, 6.8], "900 K": [0.0072, 0.072, 0.71, 6.1]}, "b": {"300 K": [0.012, 0.12, 1.2, 14], "600 K": [0.013, 0.13, 1.3, 13], "900 K": [0.012, 0.12, 1.2, 12]}, "c": {"300 K": [0.017, 0.17, 1.6, 15], "600 K": [0.015, 0.15, 1.4, 13], "900 K": [0.012, 0.12, 1.2, 11]}}, "fermi_level_below_the_valence_band_top_eV": {"300 K": [-0.11, -0.05, 0.02, 0.14], "600 K": [-0.29, -0.17, -0.04, 0.11], "900 K": [-0.5, -0.32, -0.14, 0.06]}, "conductivity_mass_in_electron_masses": {"300 K": [1.9, 1.9, 2.0, 2.3], "600 K": [2.3, 2.3, 2.3, 2.5], "900 K": [2.7, 2.7, 2.7, 2.9]}, "seebeck_mass_in_electron_masses": {"300 K": [2.0, 2.0, 2.2, 3.6], "600 K": [2.9, 2.9, 3.0, 3.5], "900 K": [3.2, 3.2, 3.2, 3.3]}, "highest_power_factor_over_relaxation_time_1e10_W_per_m_K2_s": {"300 K": 12, "600 K": 30, "900 K": 40}, "doping_at_that_power_factor_per_cm3": {"300 K": 1e+21, "600 K": 1e+21, "900 K": 1e+21}, "seebeck_coefficient_at_that_power_factor_microvolt_per_K": {"300 K": 100, "600 K": 164, "900 K": 204}, "gap_of_these_bands_eV": 5.03}, "ground_state": {"method": "r²SCAN", "program": "dft", "energy_above_hull_meV_per_atom": 0, "magnetic_order": "none"}, "notes_on_the_results": {"notes": ["The bands are r²SCAN's, corrected by a fit to HSE06's own levels at 48 k-points. Near the edges the fit misses a point that is left out of it by about 2 meV, on average.", "The bands have a gap of 5.03 eV, against a gap of 3.80 eV in r²SCAN with spin–orbit coupling.", "Within 0.3 eV of their top, the valence bands have maxima at the zone-boundary point k = (0, 1, 0) (one valley) and at the zone-boundary point k = (0, 1, 0) (one valley, 0.11 eV lower). Here k is in the reciprocal axes of the conventional cell. Valleys with a barrier of under 15 meV between them count as one.", "The highest power factor is sought among the dopings of 10¹⁷ to 10²¹ per cm³ that give the coefficient the carriers' own sign, and leave the Fermi level within 0.5 eV of the gap. At 300, 600 and 900 K it is still rising at one of those limits."]}, "run_times": {"this_property": ["r²SCAN+SOC single point with band energies, 4 runs (12 atoms, 60 k-points): from 8 s (bands at 29 k-points) to 44 s (bands at 109 k-points) on 16 vCPUs, summing to 82 s.", "r²SCAN+SOC single point with band energies (12 atoms, 60 k-points, bands at 3 k-points): 23 s on 4 vCPUs (Intel Xeon).", "Gaussian-process model of a hybrid's correction to the bands, 3 runs: 1 to 2 s each on 4 vCPUs (AMD EPYC), summing to 4 s.", "HSE06+SOC single point with band energies, 2 runs (12 atoms, 24 k-points, light settings): 2.0 min (bands at 17 k-points) and 2.2 min (bands at 21 k-points) on 16 vCPUs (Intel Xeon).", "BoltzTraP2, band interpolation and Boltzmann transport (12 atoms, 7 bands, 153 irreducible k-points): 6 s on 4 vCPUs (AMD EPYC).", "BoltzTraP2, band interpolation and search for valleys (12 atoms, 7 bands, 153 irreducible k-points): 3 s on 4 vCPUs (AMD EPYC).", "Together these used 91 vCPU-minutes."]}}